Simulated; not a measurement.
{"formula": "Y2ScSe4", "space_group": "Imma", "property": "plasma frequency and Fermi velocity", "method": {"name": "r²SCAN+rVV10", "program": "The DFT code and BoltzTraP2 26.3.1", "known_error": "In our tests on 28 metals, its plasma frequencies missed the measured ones by 13% in the median and were mostly too high, most of all in the magnets Fe and FeSn, at 1.7 and 2.6 times the measured."}, "notes": ["BoltzTraP2 interpolated the bands from 677 irreducible k-points. The sums over the Fermi surface are at 300 K, without spin–orbit coupling. The plasma frequency is Drude's, unscreened. All electrons are taken to have one mean free path λ, which isn't calculated. Correlations that make electrons heavier are left out."], "values": {"plasma_frequency_eV": 3.46, "rms_fermi_velocity_1e5_m_per_s": 6.61, "resistivity_times_mean_free_path_1e-16_ohm_m2": 27.3, "lowest_plasma_frequency_eV": 3.14, "highest_plasma_frequency_eV": 3.62, "resistivity_times_mean_free_path_along_best_axis_1e-16_ohm_m2": 25.4, "resistivity_times_mean_free_path_along_worst_axis_1e-16_ohm_m2": 32.4}, "structure": {"cell": {"a": 7.921, "b": 7.986, "c": 11.057}, "sites": [["Y", "4a", 0, 0, 0], ["Y", "4c", 0.25, 0.25, 0.25], ["Sc", "4d", 0.25, 0.25, 0.75], ["Se", "8h", 0, 0.0095, 0.7416], ["Se", "8i", 0.2458, 0.25, 0.5054]], "relaxed_in": "r²SCAN+rVV10", "starting_structure": "a calculated one from the Alexandria database"}, "ground_state": {"method": "r²SCAN+rVV10", "program": "dft", "energy_above_hull_meV_per_atom": 21, "magnetic_order": "none"}, "notes_on_the_results": {"notes": ["The plasma frequency is 3.62 eV along b, 3.61 along a and 3.14 along c, with a root mean square of 3.46. On their own k-mesh, these sums have 0.26 states per eV and atom at the Fermi level.", "The resistivity times λ is 25.4 × 10⁻¹⁶ Ω m² along a, 25.4 along b and 32.4 along c, with a harmonic mean of 27.3."]}, "run_times": {"this_property": ["r²SCAN+rVV10 single point with band energies, 7 runs (14 atoms, 5×5×5 k-mesh): from 12 s (bands at 46 k-points) to 49 s (bands at 677 k-points) on 16 vCPUs (AMD EPYC), summing to 3.4 min.", "BoltzTraP2, band interpolation and Boltzmann transport, 4 runs (14 atoms, 4 bands): from 3 s (46 irreducible k-points) to 4 s (677 irreducible k-points) on 4 vCPUs (AMD EPYC), summing to 13 s.", "Together these used 56 vCPU-minutes."]}}